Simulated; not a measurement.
{"formula": "MgAuF6", "space_group": "R-3", "property": "infrared spectrum", "method": {"name": "r²SCAN, from the harmonic vibrations at Γ and the Born charges, with those charges from Berry phases, and with the electronic permittivity in HSE06", "program": "dft", "known_error": "In our tests of r²SCAN on 200 measured infrared and Raman lines of 41 crystals, half of the frequencies were within 1.6% and nine in ten within 7%, soft ones worst, but no intensity was compared with a measurement; none of those tests was on a magnet."}, "notes": ["In our tests HSE06's electronic permittivity was 5% below the measured one in MnO, and 7 to 25% below PBEsol+U's in four oxides.", "By symmetry, the optical modes are 3Ag + 3Eg, seen in Raman spectra alone; and 4Au + 4Eu, seen in infrared spectra alone.", "Only a few kinds of bond are examined in naming a mode's motion, so it may also stretch others.", "The magnetic order has less symmetry than the atoms, and the modes are averaged over its domains, so any splitting that it causes is left out.", "The lines are at their harmonic, transverse frequencies. Stability away from Γ wasn't calculated. Intensities are areas, averaged over directions and for a mole of the formula as it's written. A relative one has the largest as 100, and is null where symmetry forbids the line. Brackets give the direction of the field that is absorbed. Only the main shares of the kinetic energy are given.", "The values leave out spin–orbit coupling.", "The remaining notes are on the crystal's structure and ground state.", "r²SCAN can choose the wrong magnetic order, or give one to a crystal that really has none."], "caution": "The crystal's structure or ground state is in some doubt; see the notes after the results.", "structure": {"cell": {"a": 5.019, "c": 13.962}, "sites": [["Mg", "3a", 0, 0, 0], ["Au", "3b", 0, 0, 0.5], ["F", "18f", 0.0001, 0.3526, 0.7492]], "relaxed_in": "r²SCAN", "starting_structure": "a calculated one from the Alexandria database"}, "values": {"infrared_active_lines": 8, "strongest_line_cm-1": 542, "its_intensity_km_per_mol": 792, "total_intensity_km_per_mol": 2110, "highest_polar_longitudinal_frequency_cm-1": 628, "lines": [{"frequency_cm-1": 139, "symmetry": "Eg", "relative_intensity": null, "raman_active": true, "kinetic_energy": "F 100%"}, {"frequency_cm-1": 184, "symmetry": "Eu (⊥ c)", "relative_intensity": 4, "raman_active": false, "kinetic_energy": "F 96%"}, {"frequency_cm-1": 220, "symmetry": "Au (∥ c)", "relative_intensity": 11, "raman_active": false, "kinetic_energy": "F 81%, Au 15%"}, {"frequency_cm-1": 224, "symmetry": "Ag", "relative_intensity": null, "raman_active": true, "kinetic_energy": "F 100%"}, {"frequency_cm-1": 229, "symmetry": "Ag", "relative_intensity": null, "raman_active": true, "kinetic_energy": "F 100%"}, {"frequency_cm-1": 229, "symmetry": "Eu (⊥ c)", "relative_intensity": 10, "raman_active": false, "kinetic_energy": "F 48%, Mg 31%, Au 20%"}, {"frequency_cm-1": 229, "symmetry": "Au (∥ c)", "relative_intensity": 4, "raman_active": false, "kinetic_energy": "F 68%, Mg 26%"}, {"frequency_cm-1": 253, "symmetry": "Eg", "relative_intensity": null, "raman_active": true, "kinetic_energy": "F 100%"}, {"frequency_cm-1": 371, "symmetry": "Eu (⊥ c)", "relative_intensity": 53, "raman_active": false, "kinetic_energy": "Mg 58%, F 35%", "motion": "stretches Mg–F"}, {"frequency_cm-1": 376, "symmetry": "Au (∥ c)", "relative_intensity": 26, "raman_active": false, "kinetic_energy": "Mg 62%, F 32%", "motion": "stretches Mg–F"}, {"frequency_cm-1": 429, "symmetry": "Eg", "relative_intensity": null, "raman_active": true, "kinetic_energy": "F 100%", "motion": "stretches Au–F"}, {"frequency_cm-1": 542, "symmetry": "Au (∥ c)", "relative_intensity": 59, "raman_active": false, "kinetic_energy": "F 85%", "motion": "stretches Au–F"}, {"frequency_cm-1": 542, "symmetry": "Eu (⊥ c)", "relative_intensity": 100, "raman_active": false, "kinetic_energy": "F 87%", "motion": "stretches Au–F"}, {"frequency_cm-1": 574, "symmetry": "Ag", "relative_intensity": null, "raman_active": true, "kinetic_energy": "F 100%", "motion": "stretches Au–F"}]}, "ground_state": {"method": "r²SCAN", "program": "dft", "energy_above_hull_meV_per_atom": 66, "magnetic_order": "ferromagnetic", "kind_of_order_is_decided_in_this_method": false}, "notes_on_the_results": {"notes": ["The Born charges, as means over directions and each element's atoms, are 2.57 for Mg, 2.98 for Au and −0.93 for F. A line's dipole needn't follow from the mean Born charges, since their principal values run from −1.77 to −0.46 for F.", "The remaining notes are on the crystal's structure and ground state.", "The magnetic order is undecided, since the lowest states are too close to rank with confidence.", "A distortion to a lower symmetry strains the crystal by up to 2.7% and shifts atoms by up to 0.08 Å, which is averaged out in the structure that is given.", "Without a U, the gap in r²SCAN of a compound with moments on an open d shell can be several times too narrow."]}, "run_times": {"this_property": ["r²SCAN finite-difference Γ-point phonons with their ground state (8 atoms, 240 k-points, spin-polarised): 2.7 min on 16 vCPUs (Intel Xeon).", "r²SCAN single point with Berry-phase polarisation, 25 runs (8 atoms, 448 k-points, spin-polarised): 9 to 45 s each on 16 vCPUs, summing to 10 min.", "HSE06 single point (8 atoms, 100 k-points, spin-polarised): 26 s on 16 vCPUs (Intel Xeon).", "HSE06 DFPT permittivity and Born charges with their ground state (8 atoms, 100 k-points, further k-points of its own for the field's response, spin-polarised): 4.6 min on 32 vCPUs (Intel Xeon).", "Together these used 6.0 vCPU-hours."]}}